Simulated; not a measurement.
{"formula": "Y2ScIr2", "space_group": "C2/m", "property": "Mössbauer parameters", "of": {"nucleus": "193Ir"}, "method": {"name": "r²SCAN", "program": "dft", "known_error": "These runs use's own PAW data, which differ from the ground state's."}, "notes": ["Spin–orbit coupling is left out, which can move the gradients at and beside Ir. In our tests it moved some heavy elements' by next to nothing, and Bi's in Bi₂Se₃ by over half.", "Where the asymmetry is near 1, the signs and Vzz's axis say little."], "structure": {"cell": {"a": 11.438, "b": 4.196, "c": 10.36, "beta": 118.41}, "sites": [["Y", "4i", 0.0242, 0, 0.1919], ["Y", "4i", 0.1816, 0, 0.5962], ["Sc", "4i", 0.2901, 0, 0.1277], ["Ir", "4i", 0.3641, 0, 0.9174], ["Ir", "4i", 0.4705, 0, 0.6075]], "relaxed_in": "r²SCAN", "starting_structure": "a calculated one from the Alexandria database"}, "values": {"sites": {"Ir1": {"isomer_shift_mm_per_s": 2.49, "quadrupole_splitting_mm_per_s": -4.5, "Vzz_1e21_V_per_m2": -29.1, "asymmetry": 0.08, "Vzz_axis": "towards a neighbouring Ir"}, "Ir2": {"isomer_shift_mm_per_s": 2.12, "quadrupole_splitting_mm_per_s": 3.32, "Vzz_1e21_V_per_m2": 18.8, "asymmetry": 0.96, "Vzz_axis": "along b"}}, "mean_isomer_shift_mm_per_s": 2.3}, "ground_state": {"method": "r²SCAN", "program": "dft", "energy_above_hull_meV_per_atom": 57, "magnetic_order": "none"}, "notes_on_the_results": {"notes": ["The parameters are for atoms at rest. Velocities are for the γ ray of 73 keV. The splitting has the sign of eQVzz, for the ground level's tabulated quadrupole moment Q of +751 mb (Stone, IAEA, INDC(NDS)-0833, 2021). A site's number counts its element's sites in the structure's order.", "By Löwdin's projections in the DFT code, Ir1's d orbitals hold 8.18 electrons, and dxy + dx²−y² − (dxz + dyz)/2 − dz² is +0.06, with z along the axis of Vzz; Ir2's d orbitals hold 8.20 electrons, and dxy + dx²−y² − (dxz + dyz)/2 − dz² is −0.08, with z along the axis of Vzz. These counts move charge from anions to cations, so they compare only between sites with like neighbours, and to about 0.03 electron. A positive imbalance makes Vzz more positive, but uneven p orbitals, which aren't counted, often outweigh it.", "The isomer shift is against Ir metal, from the density at the nucleus by a straight line that is fitted to the measured shifts of 7 sites. So few sites make the known error itself unsure, and five of them are complex ions, which we calculated in salts of our own choice."]}, "run_times": {"this_property": ["r²SCAN single point with electric field gradients (10 atoms, 1,920 k-points): 2.5 min on 16 vCPUs (Intel Xeon).", "r²SCAN single point with electric field gradients on a coarser k-mesh as a check (10 atoms, 900 k-points): 3.2 min on 4 vCPUs (Intel Xeon).", "r²SCAN single point (10 atoms, 480 k-points): 21 s on 16 vCPUs (AMD EPYC).", "Together these used 59 vCPU-minutes."]}}